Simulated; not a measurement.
{"formula": "CaRhIn", "space_group": "Pnma", "property": "electric field gradients and quadrupole couplings", "method": {"name": "r²SCAN", "program": "dft", "known_error": "In our tests on 74 crystals, 83 quadrupole couplings of various elements lay typically 10% from the measured ones, and within 25% four times in five, though small ones can be far off."}, "notes": ["The gradients are for atoms at rest. Vzz is the tensor's principal value of largest size. A coupling is the size of eQVzz/h, for the isotope's tabulated quadrupole moment Q (Stone, IAEA, INDC(NDS)-0833, 2021).", "Spin–orbit coupling is left out, which can move the gradients at and beside In. In our tests it moved some heavy elements' by next to nothing, and Bi's in Bi₂Se₃ by over half."], "caution": "Some of these results are doubtful; see the notes after them.", "values": {"sites": {"Ca": {"Vzz_1e21_V_per_m2": 1.45, "asymmetry": 0.23, "isotope": "43Ca", "quadrupole_coupling_size_MHz": 1.43, "highest_NQR_line_MHz": 0.305}, "Rh": {"Vzz_1e21_V_per_m2": -2.76, "asymmetry": 0.95}, "In": {"Vzz_1e21_V_per_m2": -6.37, "asymmetry": 0.3, "Vzz_axis": "at 29° to its shortest bond (to Rh)", "isotope": "115In", "quadrupole_coupling_size_MHz": 119, "highest_NQR_line_MHz": 19.7}}}, "structure": {"cell": {"a": 7.303, "b": 4.339, "c": 8.254}, "sites": [["Ca", "4c", 0.0246, 0.25, 0.1766], ["Rh", "4c", 0.2786, 0.25, 0.8772], ["In", "4c", 0.1507, 0.25, 0.5669]], "relaxed_in": "r²SCAN", "starting_structure": "a calculated one from the Materials Project"}, "ground_state": {"method": "r²SCAN", "program": "dft", "energy_above_hull_meV_per_atom": 0, "magnetic_order": "none"}, "notes_on_the_results": {"notes": ["By Löwdin's projections, In's p orbital along the axis of Vzz holds 0.78 electrons, and the two across it 0.70 each on average. These counts move charge from anions to cations, so they compare only between sites with like neighbours, and to about 0.03 electron. In our tests an imbalance of under 0.2 electron followed the gradient poorly.", "At Ca and Rh, a coarser mesh of k-points may change the gradient by up to a quarter, or by 0.04 × 10²¹ V/m² where it is small.", "Where the asymmetry is near 1, Vzz's sign and axis say little."]}, "run_times": {"this_property": ["r²SCAN single point with electric field gradients, 2 runs (12 atoms): 8 s (360 k-points) and 15 s (756 k-points) on 16 vCPUs (AMD EPYC).", "r²SCAN single point (12 atoms, 360 k-points): 14 s on 16 vCPUs (Intel Xeon).", "Together these used 9.9 vCPU-minutes."]}}